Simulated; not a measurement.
{"formula": "Ca3PtCu", "space_group": "Pmmn", "property": "optical response and colour of a metal", "method": {"name": "r²SCAN", "program": "dft", "known_error": "In our tests on 21 metals, its reflectance near 633 nm missed the measured one by 4 percentage points in the median, but by 19 to 28 in copper, TiN and AuAl₂, and in an earlier test by 38 in VN."}, "notes": ["The spectrum is that of independent particles, without local fields or spin–orbit coupling. The free electrons' damping isn't calculated, but taken as 0.1 eV. The transitions between bands are smeared by 0.1 eV, and their lifetimes, which would smooth peaks and dips, are left out.", "A reflectance is a flat surface's at normal incidence, and the colour is that of its mirror reflection in daylight. They and ε are means over polarisations. The film is free-standing and has that mean ε, and the sunlight is AM1.5G. The sphere is far smaller than the wavelength, and a value for a range is a mean over photon energy.", "r²SCAN puts the filled d bands of Cu too high, so any transitions from them begin too low, in a true metal by some tenths of an eV.", "The lowest plasmon is taken as the first energy at which ε₁ rises through zero with an ε₂ under 2, or under 5 if that zero is sharp. The strongest peak of energy loss can lie far higher. Over 8 eV ε₁ often grazes zero, so the plasmon can be many eV wide, and another zero could have counted. Its energy hasn't been tested against measurement."], "values": {"unscreened_plasma_energy_of_free_electrons_eV": 3.99, "least_unscreened_plasma_energy_over_polarisations_eV": 3.03, "polarisation_of_plasmon_and_onset": "along c", "lowest_plasmon_eV": 9.63, "interband_onset_eV": null, "reflectance_percent": {"450 nm": 39, "550 nm": 56, "633 nm": 62, "650 nm": 63}, "permittivity_at_633_nm": {"ε1": -8.0, "ε2": 9.2}, "interband_ε2": {"0.5 eV": 33, "0.75 eV": 28, "1 eV": 23, "1.25 eV": 22, "1.5 eV": 18, "2 eV": 8.5, "3 eV": 6.1, "5 eV": 4.7}, "plasmonic_quality_−ε1/ε2_at_633_nm": 0.87, "colour_CIELAB": {"L*": 79, "a*": 2, "b*": 17, "C*": 17}, "sunlight_absorbed_by_an_opaque_piece_percent": 40, "daylight_through_a_10_nm_film_percent": 50, "width_of_hyperbolic_range_eV": 0.0, "absorption_of_a_small_sphere_in_water_um2_per_um3": {"400 to 700 nm": 35, "700 to 1350 nm": 7.2}, "mean_interband_ε2_from_800_to_2500_nm": 24}, "structure": {"origin_choice": 2, "cell": {"a": 4.299, "b": 9.099, "c": 6.574}, "sites": [["Ca", "2a", 0.25, 0.25, 0.2337], ["Ca", "4e", 0.25, 0.0536, 0.7236], ["Pt", "2b", 0.25, 0.75, 0.4636], ["Cu", "2b", 0.25, 0.75, 0.0829]], "relaxed_in": "r²SCAN", "starting_structure": "a calculated one from the Alexandria database"}, "ground_state": {"method": "r²SCAN", "program": "dft", "energy_above_hull_meV_per_atom": 73, "magnetic_order": "none"}, "notes_on_the_results": {"notes": ["The free electrons' plasma energy is 3.99 eV (3.9 along a, 3.0 along b and 4.8 along c). The plasmon is given for light polarised along c, where the crystal conducts best. With the transitions between bands, the lowest plasmon lies at 9.63 eV, where that polarisation's ε₁ rises through zero and ε₂, with the free electrons' part, is 0.84.", "For light polarised along c, the ε₂ of the transitions between bands is already over 1 at 0.3 eV, the lowest energy that is looked at, so no onset is given. A clear window, in which it stays under 1 just above the plasmon, is looked for only where the plasmon lies under 5 eV.", "At 633 nm, by axis, ε is −3.7 + 7.4i along a, −8.1 + 11i along b and −12 + 8.7i along c. Depending on the polarisation, it reflects 51% along a, 63% along b and 74% along c, a contrast of 23 points.", "The absorption of a small sphere of it in water has no strong, clear peak between 0.5 and 5 eV, but rises to 86 μm² per μm³ by 5 eV. The sphere's plasmon needs ε₁ near −3.5 and a small ε₂.", "From 2.47 eV to 3.95 eV, ε₁ is negative for one polarisation and positive for another, and that is the widest of several such stretches. But to count as hyperbolic it has to be larger in size than ε₂ in both, and no such range is 0.05 eV wide. Within that stretch it comes nearest at 2.84 eV, where ε is 2.3 + 6.2i along a, −0.82 + 5.7i along b and −3.4 + 5.5i along c."]}, "run_times": {"this_property": ["r²SCAN single point with independent-particle optics (10 atoms, 240 k-points, 120-point k-mesh for the optics, 181 bands, k·p interpolation between the k-points): 95 s on 4 vCPUs (AMD EPYC)."]}}